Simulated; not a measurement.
{"formula": "La2Cu3GaAl4", "space_group": "P-4m2", "property": "electric field gradients and quadrupole couplings", "method": {"name": "r²SCAN", "program": "dft", "known_error": "In our tests on 74 crystals, 83 quadrupole couplings of various elements lay typically 10% from the measured ones, and within 25% four times in five, though small ones can be far off."}, "notes": ["The gradients are for atoms at rest. Vzz is the tensor's principal value of largest size. A coupling is the size of eQVzz/h, for the isotope's tabulated quadrupole moment Q (Stone, IAEA, INDC(NDS)-0833, 2021). A site's number counts its element's sites in the structure's order.", "At La, Ga, Al1, Al2 and Al3, a coarser mesh of k-points may change the gradient by up to a quarter, or by 0.04 × 10²¹ V/m² where it is small."], "structure": {"cell": {"a": 4.278, "c": 10.39}, "sites": [["La", "2g", 0, 0.5, 0.2506], ["Cu", "1a", 0, 0, 0], ["Cu", "2g", 0, 0.5, 0.6265], ["Ga", "1b", 0.5, 0.5, 0], ["Al", "1c", 0.5, 0.5, 0.5], ["Al", "1d", 0, 0, 0.5], ["Al", "2g", 0, 0.5, 0.8633]], "relaxed_in": "r²SCAN", "starting_structure": "a calculated one from the Alexandria database"}, "values": {"sites": {"La": {"Vzz_1e21_V_per_m2": 6.76, "asymmetry": 0.66, "isotope": "139La", "quadrupole_coupling_size_MHz": 33.7, "highest_NQR_line_MHz": 6.88}, "Cu1": {"Vzz_1e21_V_per_m2": -3.43, "asymmetry": 0.0, "Vzz_axis": "along c", "isotope": "63Cu", "quadrupole_coupling_size_MHz": 18.3, "highest_NQR_line_MHz": 9.13}, "Cu2": {"Vzz_1e21_V_per_m2": 1.12, "asymmetry": 0.14, "Vzz_axis": "along c (towards a neighbouring Al)", "isotope": "63Cu", "quadrupole_coupling_size_MHz": 5.98, "highest_NQR_line_MHz": 3.0}, "Ga": {"Vzz_1e21_V_per_m2": -6.28, "asymmetry": 0.0, "isotope": "69Ga", "quadrupole_coupling_size_MHz": 26.0, "highest_NQR_line_MHz": 13.0}, "Al1": {"Vzz_1e21_V_per_m2": -1.18, "asymmetry": 0.0, "isotope": "27Al", "quadrupole_coupling_size_MHz": 4.17, "highest_NQR_line_MHz": 1.25}, "Al2": {"Vzz_1e21_V_per_m2": -0.91, "asymmetry": 0.0, "isotope": "27Al", "quadrupole_coupling_size_MHz": 3.22, "highest_NQR_line_MHz": 0.966}, "Al3": {"Vzz_1e21_V_per_m2": 0.37, "asymmetry": 0.73, "isotope": "27Al", "quadrupole_coupling_size_MHz": 1.3, "highest_NQR_line_MHz": 0.359}}}, "ground_state": {"method": "r²SCAN", "program": "dft", "energy_above_hull_meV_per_atom": 45, "magnetic_order": "none"}, "notes_on_the_results": {"notes": ["By Löwdin's projections, Cu1's d orbitals hold 9.70 electrons, and dxy + dx²−y² − (dxz + dyz)/2 − dz² is +0.02, with z along the axis of Vzz; Cu2's d orbitals hold 9.68 electrons, and dxy + dx²−y² − (dxz + dyz)/2 − dz² is 0.00, with z along the axis of Vzz. These counts move charge from anions to cations, so they compare only between sites with like neighbours, and to about 0.03 electron. A positive imbalance makes Vzz more positive, but uneven p orbitals, which aren't counted, often outweigh it."]}, "run_times": {"this_property": ["r²SCAN single point with electric field gradients (10 atoms, 2,048 k-points): 28 s on 16 vCPUs (AMD EPYC).", "r²SCAN single point with electric field gradients (10 atoms, 968 k-points): 45 s on 4 vCPUs (AMD EPYC).", "r²SCAN single point (10 atoms, 486 k-points): 42 s on 4 vCPUs (AMD EPYC).", "Together these used 13 vCPU-minutes."]}}